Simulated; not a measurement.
{"material": "amorphous SiO₂/largely crystalline HfO₂ with an oxide layer of Pr", "family": "dipole layers between amorphous silica and largely crystalline hafnia", "design": {"dopant": "Pr", "codopant": null, "share": 50}, "added_cations_1e14_per_cm2": {"Pr": 7.26}, "method": "Learned potentials made this structure. NEP89 quenched the two films, and PET-MAD relaxed them, and then, with every mass set to 25 u, melted the middle of the stack at 5000 K, held it at 3200 K for 4.5 ps, cooled it to 1400 K in 9 ps and then to 100 K, and relaxed it. r²SCAN in our DFT code at 500 eV (PAW, Γ point, dipole correction) then relaxed it for up to 12 steps, towards 0.12 eV/Å. Atoms tagged 0 stayed where the potentials put them, and those tagged 2 moved as one body. The undoped stacks' and crystalline oxides' values were calculated beforehand in our DFT code, with the same PAW files. A threshold shift is the vacuum step of a blank, which is the same stack with a layer of HfO₂, less this stack's. The learned potential is poor for open 4f shells, so it melted La in place of Pr, and only the DFT relaxation tells the two apart. There Pr is trivalent, with its 4f electrons held in the core, so their levels are left out of the gap.", "check_against_measurements": "This method missed its check: for six elements, differences between mean shifts were 0.32 V off, where 0.25 was allowed and predicting no change gives 0.44. That supports a large change's direction, and not its size. The other quantities are unchecked. No measured shift was compared for Pr.", "limits": "There is no silicon channel, gate metal or fixed charge, and the layer was put at the interface by hand. The potentials have no explicit long-range electrostatics. PET-MAD's energies favour large dipoles more than r²SCAN's do, so it probably exaggerates differences between layers. The slab's free faces can set its gap. The melt's height is fixed by an assumed volume for each oxide, which the added thickness mostly repeats.", "note": "This is one small glass. Its step scatters from glass to glass by 0.6 to 1.2 V, depending on the layer, so only the mean of many is a prediction. A state's shares are as our DFT code divides it among the atoms, and another division would give other shares.", "caution": "Some of these results are doubtful; see the notes after them.", "zero_of_the_shifts": "The blank only adds HfO₂ to HfO₂, which should shift nothing, yet its vacuum step lies 0.26 ± 0.05 V from that of the stack with no layer, for an unknown cause. So the zero of these shifts is unsure by about that much, and those from the blank were mostly more negative than the measured ones.", "threshold_shift_of_all_cells_V": {"mean": -0.682, "standard_error": 0.071, "cells": 128, "mean_from_the_stack_with_no_layer": -0.417}, "r2SCAN": {"vacuum_step_hafnia_less_silica_eV": -1.125, "slab_gap_eV": 4.066, "highest_filled_state_shares": {"O": 0.95, "Si": 0.0, "Hf": 0.04, "Pr": 0.01}, "lowest_empty_state_shares": {"O": 0.41, "Si": 0.0, "Hf": 0.55, "Pr": 0.04}, "threshold_shift_V": -0.736, "largest_force_left_eV_per_angstrom": 0.114, "dopants": {"Pr": {"effective_coordination_number": 5.55, "oxygen_bond_angstrom": 2.418, "share_of_its_oxygens_on_Si": 0.4, "share_of_its_oxygens_on_Hf": 0.53}}, "Si_O_Si_bridges": 44, "oxygens_on_one_Si": 8, "O_O_bonds": 0}, "structure_from_the_learned_potentials": {"cell_angstrom": [10.5, 10.5, 29.0], "elements": "O O O O Si O Si O O O O O Si O O Si Si Si O Si Si O O O Si O Si O O Si O O O Si O O O O O Si Si O O Si O O O O O Si Si O O O O O O Si Si O Si O O O Si Si O O Si O O Si O Hf Hf O O O O O O O O O O O O Hf O O Hf Hf O O O Hf Hf O O Hf O Hf Hf O Hf Hf Hf Hf O O Hf O Hf O O O O O O O O O O Hf O O O O Hf Hf Hf Hf O O O O Hf O Hf O O Hf O O O O Pr Pr Pr Pr O O O O Pr O O Pr O Pr O Pr O O", "tags": "01001111001000010100011011110001001000001110110010001011111100011010110121211222221112211222122211121112112111222212111121112122211212222221211111111111111111111111", "positions_angstrom": [[7.958, 3.794, 7.494], [6.237, 8.676, 9.903], [5.118, 6.359, 5.194], [9.864, 5.05, 5.943], [3.031, 9.424, 9.483], [0.649, 3.016, 9.585], [3.087, 4.136, 11.011], [8.05, 0.724, 12.982], [9.252, 0.925, 7.645], [0.346, 1.408, 5.512], [4.589, 3.817, 11.558], [6.62, 9.999, 7.508], [1.799, 3.466, 8.456], [5.679, 4.941, 7.283], [5.818, 0.955, 5.335], [10.448, 8.03, 12.03], [1.825, 1.175, 6.19], [6.567, 7.26, 10.612], [1.164, 7.209, 6.401], [4.845, 2.131, 5.886], [5.746, 4.946, 5.65], [6.377, 3.741, 9.554], [6.543, 2.194, 11.656], [1.703, 10.051, 6.195], [0.043, 1.865, 10.535], [0.799, 6.918, 12.837], [7.218, 5.935, 13.064], [5.182, 6.435, 10.72], [5.318, 7.782, 7.523], [0.31, 5.913, 6.975], [3.46, 8.271, 5.849], [10.465, 0.384, 15.897], [8.858, 8.914, 8.674], [5.643, 9.071, 8.457], [3.348, 8.229, 10.5], [2.117, 8.838, 8.274], [7.311, 4.863, 5.185], [4.976, 3.59, 5.134], [1.847, 2.175, 7.478], [2.095, 8.552, 6.676], [9.13, 7.402, 9.217], [8.697, 5.872, 13.684], [7.836, 0.44, 10.086], [9.296, 1.217, 6.016], [7.072, 4.644, 12.009], [3.081, 3.704, 9.41], [4.357, 10.012, 8.775], [9.771, 6.56, 8.0], [7.744, 6.656, 9.662], [6.4, 3.652, 7.967], [5.002, 7.804, 5.923], [8.697, 2.614, 5.44], [10.028, 7.48, 10.562], [8.28, 0.032, 5.466], [10.346, 0.425, 9.785], [9.122, 2.398, 11.146], [3.74, 7.296, 12.969], [8.992, 0.015, 8.98], [7.92, 1.305, 11.491], [2.105, 3.488, 12.08], [6.719, 10.214, 5.87], [3.318, 1.574, 5.612], [5.481, 2.404, 7.396], [0.81, 1.372, 11.89], [1.833, 0.122, 11.834], [8.514, 4.124, 5.997], [2.535, 0.184, 10.369], [6.064, 8.851, 5.246], [6.121, 3.67, 11.116], [7.047, 7.305, 12.169], [1.253, 4.799, 7.707], [3.757, 6.951, 11.399], [6.389, 2.39, 22.043], [9.661, 9.321, 19.548], [7.854, 2.388, 23.435], [5.115, 9.31, 18.029], [10.405, 4.068, 20.17], [1.136, 5.89, 22.046], [1.136, 9.395, 22.042], [1.139, 2.394, 22.052], [9.112, 9.404, 21.845], [3.9, 7.644, 23.802], [10.008, 0.72, 20.096], [7.193, 2.088, 18.731], [5.176, 7.57, 20.149], [6.706, 4.136, 23.865], [3.863, 9.405, 21.846], [1.563, 0.562, 17.464], [5.197, 5.919, 18.02], [3.898, 4.142, 23.812], [5.276, 7.639, 22.336], [7.858, 5.887, 23.434], [2.48, 5.388, 17.639], [1.461, 7.643, 23.855], [9.114, 2.391, 21.853], [5.27, 0.641, 22.335], [6.463, 4.164, 18.464], [4.776, 0.719, 20.132], [9.484, 3.503, 14.78], [0.02, 0.643, 22.337], [0.216, 7.328, 15.781], [6.486, 7.827, 18.178], [3.932, 9.306, 19.687], [6.711, 7.638, 23.861], [3.776, 5.911, 19.552], [9.638, 2.191, 16.197], [7.858, 9.392, 23.432], [3.792, 2.548, 19.758], [2.396, 10.195, 19.028], [2.575, 4.281, 19.892], [2.608, 5.89, 23.432], [6.386, 9.39, 22.046], [2.607, 2.392, 23.44], [9.146, 4.142, 23.809], [10.444, 5.716, 18.043], [1.454, 0.64, 23.864], [9.767, 2.903, 18.055], [2.463, 4.534, 14.686], [1.097, 9.183, 11.863], [7.852, 4.223, 19.986], [9.145, 0.64, 23.81], [0.365, 9.108, 17.954], [5.115, 4.185, 20.204], [9.248, 5.736, 19.74], [6.703, 0.641, 23.861], [4.763, 2.943, 18.012], [3.896, 0.643, 23.808], [1.458, 4.144, 23.866], [0.023, 7.643, 22.333], [8.833, 2.442, 19.766], [1.372, 7.251, 17.447], [0.022, 4.14, 22.341], [7.76, 6.191, 18.458], [9.113, 5.893, 21.849], [9.15, 7.644, 23.802], [3.866, 5.888, 21.849], [2.607, 9.395, 23.43], [3.863, 2.395, 21.854], [5.27, 4.137, 22.34], [10.195, 7.519, 20.222], [6.387, 5.886, 22.05], [1.21, 3.921, 18.355], [2.919, 7.562, 16.161], [7.856, 9.063, 18.941], [6.182, 5.572, 14.258], [7.218, 4.094, 16.606], [4.139, 5.595, 15.712], [5.668, 1.005, 17.15], [0.579, 4.736, 13.345], [2.13, 8.431, 14.22], [9.382, 8.702, 13.002], [2.064, 2.111, 18.8], [2.707, 0.148, 13.182], [3.058, 0.446, 16.274], [2.854, 2.16, 14.579], [2.682, 7.553, 19.214], [2.759, 5.728, 11.029], [8.661, 6.013, 16.08], [5.047, 2.334, 15.121], [7.01, 2.97, 14.296], [7.807, 1.243, 15.824], [8.629, 9.66, 14.815], [7.277, 7.97, 16.328], [1.215, 2.616, 16.52]]}, "structure_after_r2SCAN": {"cell_angstrom": [10.5, 10.5, 29.0], "elements": "O O O O Si O Si O O O O O Si O O Si Si Si O Si Si O O O Si O Si O O Si O O O Si O O O O O Si Si O O Si O O O O O Si Si O O O O O O Si Si O Si O O O Si Si O O Si O O Si O Hf Hf O O O O O O O O O O O O Hf O O Hf Hf O O O Hf Hf O O Hf O Hf Hf O Hf Hf Hf Hf O O Hf O Hf O O O O O O O O O O Hf O O O O Hf Hf Hf Hf O O O O Hf O Hf O O Hf O O O O Pr Pr Pr Pr O O O O Pr O O Pr O Pr O Pr O O", "tags": "01001111001000010100011011110001001000001110110010001011111100011010110121211222221112211222122211121112112111222212111121112122211212222221211111111111111111111111", "positions_angstrom": [[7.958, 3.794, 7.494], [6.254, 8.684, 9.894], [5.118, 6.359, 5.194], [9.864, 5.05, 5.943], [3.021, 9.431, 9.482], [0.656, 3.062, 9.576], [3.246, 4.094, 10.93], [8.258, 0.691, 12.864], [9.252, 0.925, 7.645], [0.346, 1.408, 5.512], [4.734, 3.872, 11.518], [6.62, 9.999, 7.508], [1.799, 3.466, 8.456], [5.679, 4.941, 7.283], [5.818, 0.955, 5.335], [10.565, 8.063, 11.948], [1.825, 1.175, 6.19], [6.594, 7.253, 10.562], [1.164, 7.209, 6.401], [4.845, 2.131, 5.886], [5.746, 4.946, 5.65], [6.426, 3.677, 9.535], [6.57, 2.126, 11.656], [1.703, 10.051, 6.195], [-0.009, 1.909, 10.48], [1.096, 7.091, 12.708], [7.525, 5.893, 12.89], [5.184, 6.46, 10.613], [5.318, 7.782, 7.523], [0.31, 5.913, 6.975], [3.46, 8.271, 5.849], [11.078, 0.298, 15.399], [8.858, 8.914, 8.674], [5.643, 9.071, 8.457], [3.29, 8.251, 10.554], [2.117, 8.838, 8.274], [7.311, 4.863, 5.185], [4.976, 3.59, 5.134], [1.847, 2.175, 7.478], [2.095, 8.552, 6.676], [9.181, 7.415, 9.216], [9.06, 5.753, 13.318], [7.795, 0.409, 10.016], [9.296, 1.217, 6.016], [7.246, 4.591, 11.885], [3.141, 3.73, 9.33], [4.357, 10.012, 8.775], [9.771, 6.56, 8.0], [7.799, 6.662, 9.648], [6.4, 3.652, 7.967], [5.002, 7.804, 5.923], [8.697, 2.614, 5.44], [10.213, 7.498, 10.457], [8.28, 0.032, 5.466], [10.327, 0.448, 9.765], [9.042, 2.429, 10.991], [3.946, 7.284, 12.965], [8.987, 0.005, 8.96], [7.945, 1.252, 11.411], [2.34, 3.306, 11.957], [6.719, 10.214, 5.87], [3.318, 1.574, 5.612], [5.481, 2.404, 7.396], [0.752, 1.48, 11.84], [1.828, 0.284, 11.742], [8.514, 4.124, 5.997], [2.474, 0.238, 10.254], [6.064, 8.851, 5.246], [6.245, 3.611, 11.096], [7.091, 7.246, 12.099], [1.253, 4.799, 7.707], [3.81, 6.954, 11.392], [6.978, 2.355, 21.563], [10.144, 9.314, 19.15], [8.442, 2.353, 22.956], [5.615, 9.251, 17.545], [10.977, 4.045, 19.695], [1.724, 5.856, 21.566], [1.725, 9.36, 21.563], [1.727, 2.359, 21.573], [9.7, 9.369, 21.366], [4.489, 7.609, 23.322], [10.571, 0.691, 19.66], [7.725, 2.059, 18.338], [5.763, 7.536, 19.668], [7.295, 4.101, 23.385], [4.452, 9.37, 21.367], [2.106, 0.535, 17.067], [5.725, 5.902, 17.52], [4.487, 4.107, 23.333], [5.865, 7.604, 21.857], [8.447, 5.852, 22.955], [3.0, 5.452, 17.264], [2.05, 7.608, 23.375], [9.703, 2.356, 21.374], [5.859, 0.606, 21.855], [7.004, 4.127, 18.021], [5.36, 0.679, 19.641], [10.073, 3.524, 14.426], [0.609, 0.608, 21.858], [0.585, 7.476, 15.5], [6.992, 7.799, 17.778], [4.467, 9.27, 19.223], [7.3, 7.603, 23.381], [4.312, 5.874, 19.072], [10.273, 2.13, 15.744], [8.447, 9.357, 22.952], [4.364, 2.504, 19.293], [2.94, 10.189, 18.636], [3.142, 4.238, 19.443], [3.197, 5.856, 22.952], [6.974, 9.355, 21.567], [3.196, 2.357, 22.96], [9.734, 4.107, 23.329], [10.934, 5.626, 17.549], [2.043, 0.606, 23.384], [10.391, 2.751, 17.623], [2.966, 4.574, 14.382], [1.037, 9.392, 11.923], [8.427, 4.186, 19.517], [9.734, 0.605, 23.33], [0.874, 9.188, 17.581], [5.674, 4.172, 19.743], [9.792, 5.695, 19.272], [7.292, 0.606, 23.381], [5.318, 2.913, 17.568], [4.485, 0.608, 23.329], [2.046, 4.11, 23.387], [0.612, 7.608, 21.853], [9.391, 2.402, 19.304], [1.796, 7.294, 17.172], [0.611, 4.105, 21.861], [8.285, 6.196, 18.044], [9.702, 5.858, 21.369], [9.739, 7.61, 23.322], [4.454, 5.853, 21.369], [3.196, 9.36, 22.95], [4.452, 2.36, 21.375], [5.859, 4.102, 21.86], [10.765, 7.484, 19.708], [6.976, 5.851, 21.57], [1.784, 3.892, 17.916], [3.263, 7.762, 15.921], [8.355, 9.086, 18.497], [6.633, 5.536, 14.186], [7.888, 4.032, 16.249], [4.514, 5.912, 15.259], [6.25, 0.946, 16.779], [1.068, 4.85, 13.129], [2.332, 8.705, 14.081], [9.316, 8.513, 12.797], [2.631, 2.089, 18.371], [2.874, 0.32, 12.952], [3.554, 0.353, 15.851], [3.455, 2.225, 14.272], [3.202, 7.537, 18.875], [2.825, 5.67, 11.106], [9.145, 6.009, 15.711], [5.655, 2.151, 14.813], [7.575, 2.99, 14.071], [8.415, 1.237, 15.591], [9.062, 9.606, 14.691], [7.782, 7.97, 15.922], [1.822, 2.582, 16.084]]}, "notes_on_the_results": {"known_limit": "Where our DFT code holds a lanthanide's 4f shell in the core, it uses pslibrary's PAW files with an added f projector. That projector was set by agreement with VASP, so a repeat in VASP isn't wholly independent. "}, "run_times": ["melt and quench of 2 cells with the learned potential PET-MAD, 64 runs (164 atoms): 1,977 to 4,476 s each on 4 vCPUs (AMD EPYC, Intel Xeon).", "r²SCAN relaxation in our DFT code, 128 runs (164 atoms): 141 to 1,120 s each on 16 vCPUs (AMD EPYC, Intel Xeon).", "HSE06 single point in our DFT code, 4 runs (164 atoms): 504 to 854 s each on 16 vCPUs (AMD EPYC, Intel Xeon)."]}